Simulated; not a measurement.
{"formula": "GaNbO4", "space_group": "C2/m", "property": "point defect", "of": {"defect": "Cl on O's site", "site": ["O", "4i", 0.1379, 0, 0.0162]}, "method": {"name": "r²SCAN supercell at one k-point, searched from several starting structures in PBEsol, relaxed in VASP, given its energies by single points in our DFT code, corrected for its size, and set against HSE06's band edges", "program": "VASP 6.6.1 for the supercells' structures, with our DFT code for their energies, our DFT code for the band edges and the permittivity, our DFT code for the search for higher spins, and pydefect 0.10.1 for the correction", "known_error": "Twenty donors' levels were 0.15 eV from measured ones on average, but the seven deeper than 0.1 eV were 0.4 off and the worst 1.4; formation energies were 0.5 eV off for Schottky and Frenkel pairs, nearly all in halides, and a like calculation of neutral oxygen vacancies was 0.8 eV off. All those tests but the oxygen vacancies' had VASP's energies for the supercells, and not our DFT code's. For those energies the cells weren't relaxed again in our DFT code, which would usually change the energies only slightly. A capture's relaxation and emission peak are more sensitive to that."}, "notes": ["Only the nearest neighbours are listed, so longer bonds may be left out. In such a compound of Nb, HSE06's gap may be too wide as well as too narrow, and the levels' depths err with it. The edges' error also passes into the formation energies of charged states, and of those with a shallow or localised carrier.", "The remaining notes are on the crystal's structure and ground state.", "In a wide-gap oxide of Ti, V, Nb, Ta, Mo or W, the gap in r²SCAN is typically 0 to 15% below the measured edge of absorption, by our tests."], "caution": "Some of these results are doubtful; see the notes after them.", "structure": {"cell": {"a": 12.491, "b": 3.795, "c": 6.622, "beta": 107.9}, "sites": [["Ga", "4i", 0.1976, 0, 0.316], ["Nb", "4i", 0.1035, 0, 0.7323], ["O", "4i", 0.0543, 0, 0.3649], ["O", "4i", 0.1379, 0, 0.0162], ["O", "4i", 0.259, 0, 0.6454], ["O", "4i", 0.3621, 0, 0.2979]], "relaxed_in": "r²SCAN", "starting_structure": "a measured one from the Crystallography Open Database"}, "values": {"host_band_gap_eV": 5.12, "stable_charges": null, "transition_levels": [{"charges": "+1/0", "above_valence_band_eV": 4.17, "below_conduction_band_eV": 0.95}], "formation_energy_with_fermi_level_at_valence_band_top_eV": {"+1": -2.19, "0": 1.99}, "formation_energy_with_fermi_level_in_mid_gap_eV": 0.38, "growth_for_these_energies": {"favours_the_defect": "most", "chemical_potentials_from_elements_at_0_K_eV": {"Cl": -1.78, "O": -3.45}, "in_equilibrium_with": ["solid GaCl₂ (structure by analogy)", "solid GaO from our own calculations", "solid Nb₁₂O₂₉ from the Materials Project"]}, "unpaired_electrons": {"+1": 0, "0": 1}, "capture_of_a_carrier": {"charge_before": 0, "captures": "hole", "zero_phonon_line_eV": 4.17, "relaxation_energy_eV": 0.69, "mean_phonon_energy_meV": 91, "huang_rhys_factor": null, "classical_barrier_to_nonradiative_capture_eV": 4.35, "emission_peak_if_radiative_eV": 3.48, "emission_width_at_300_K_eV": 0.61}}, "ground_state": {"method": "r²SCAN", "program": "our DFT code", "energy_above_hull_meV_per_atom": 0, "magnetic_order": "none"}, "notes_on_the_results": {"notes": ["Charges from +1 to −1 were calculated, in a supercell of 72 atoms whose images lie 9.5 Å apart. There, at one mean-value k-point, away from Γ, VASP relaxed eleven defect structures with PBEsol, and then, with r²SCAN, the best at each charge that the defect held. A relaxation stops, often at its first step in the second functional, once it is predicted to gain under 4 meV more in the first or 8 meV in the second, and that gain is counted. One that runs out of steps may have up to 50 meV left. The size correction (after Kumagai and Oba) uses a static permittivity of 11.7 to 18.9 by axis. Of three sites it is on the one that is lowest at a charge of +1, by 0.40 and 1.39 eV in PBEsol. Its other charges were started only there, and on another site its levels may differ. Of the four sites that O has, only three were calculated.", "Aligned by the mean electrostatic potential, HSE06's valence-band top lies 0.73 eV below r²SCAN's, and its conduction-band bottom 0.39 eV above r²SCAN's, whose gap is 4.00 eV with the supercell's settings. Unless it is said below, a deep level stays put while those edges move, so its depth changes by that edge's shift.", "The formation energies and levels are from single points in our DFT code with r²SCAN, at the same k-point, on the structures that VASP relaxed: the perfect cell's and the defect's at charges of +1, 0 and −1. The elements' energies are our DFT code's too, as the chemical potentials are. The structures, the spins, the orbitals that decide which states count and the relaxation that follows a capture are VASP's. So are r²SCAN's own gap and band edges above, and the energy by which the perfect crystal traps a carrier, which therefore compares only roughly with the energies here.", "It isn't known whether the defect can turn negative.", "At a charge of +1, it has 1 Ga at 2.26 Å, 1 Nb at 2.33 Å and 1 O at 2.61 Å, where O had 1 Nb at 1.80 Å and 1 Ga at 1.89 Å, and lies 0.5 Å off the site. At a charge of 0, with one unpaired electron and 71% of the atoms' spin on one Nb, it has 1 Ga at 2.26 Å, 1 Nb at 2.36 Å and 1 O at 2.69 Å, where O had 1 Nb at 1.80 Å, 1 Ga at 1.89 Å and 1 O at 2.81 Å, and lies 0.8 Å off the site.", "Where a closed shell's last filled and first empty orbitals lay close in energy and were at least partly localised, our DFT code relaxed it in r²SCAN both without spin and as a triplet. For the charge of −1, where they lay 0.03 eV apart, the triplet was then relaxed in VASP too, and there it lies 0.77 eV lower than the closed shell once the spread carriers have moved with the band edges (0.38 eV lower before), and so takes its place. No state with opposed spins and no net moment was sought.", "At a charge of 0 the defect can capture a hole from the valence-band top, which frees 4.17 eV. The atoms then move, by 4.5 amu^½ Å in mass-weighted distance, and give 0.69 eV to phonons, so the emission peaks at 3.48 eV. Of that relaxation, 0.34 eV is the correction for the cell's size, mostly for the ions' polarisation beyond it. The motion and its forces are only those within the cell. By the forces that set off that motion, the phonons' mean energy is 91 meV, and so the Huang–Rhys factor is 7.7. That makes the band 0.59 eV wide at half its height in the cold, and 0.61 eV at 300 K. The two states' parabolas cross 4.4 eV up, which is the classical barrier to capture without light. Any error in HSE06's gap passes into these energies. Stiff modes rule the phonons' mean energy, and far softer ones the atoms' motion, so that Huang–Rhys factor can't be trusted. The hole is taken from its band's edge, though by this method it first traps itself in this crystal, by 0.57 eV, which would lower the zero-phonon line by as much. In our tests in GaN, this method's emission peaks were 0.15 to 0.9 eV too low.", "At a charge of −1 the extra electrons spread widely from each of the search's usual starting structures that settled in PBEsol, whose conduction band lies too low. A DX centre isn't ruled out.", "This method gives each carrier all of its band edge's move from r²SCAN to HSE06, or none of it, though a carrier may really take a part. Carriers in a wide orbital are given all of it, which raises the calculated state by 0.4 eV at a charge of −1, and may be too much. So the energy at a charge of −1 turns on that, and isn't settled. That leaves the list of stable charges unsettled.", "These numbers aren't settled, and are only for information. The charges that came out stable are +1 and 0. With the Fermi level at the valence-band top, the formation energy came out at 7.12 eV at a charge of −1.", "Cl₂ and O₂ are taken as no richer than at 1000 K and 1 bar, and all else is at 0 K. With the Fermi level less than 2.19 eV above the valence-band top its energy is below zero, so it would form until it had pushed the Fermi level back.", "The remaining notes are on the crystal's structure and ground state.", "The crystal's relaxation began in space group C2 with 12 atoms in the primitive cell, and ended within 0.03 Å of the higher symmetry of space group C2/m."]}, "run_times": {"this_property": ["Our DFT code, r²SCAN single point, 5 runs: from 6 s (12 atoms, 72 k-points) to 58 s (72 atoms, 1 k-point, spin-polarised) on 4 vCPUs, summing to 2.5 min.", "Our DFT code, HSE06 single point with band energies (12 atoms, 36 k-points, bands at 6 k-points): 44 s on 16 vCPUs (AMD EPYC).", "Our DFT code, r²SCAN single point with band energies (12 atoms, 135 k-points, bands at 4 k-points): 9 s on 4 vCPUs (AMD EPYC).", "Our DFT code, r²SCAN DFPT Γ-point phonons, permittivity and Born charges with their ground state (12 atoms, 72 k-points, further k-points of its own for the field's response): 23 s on 16 vCPUs (AMD EPYC).", "pydefect, finite-size charge corrections, 14 runs: 2 to 3 s each on 4 vCPUs (AMD EPYC), summing to 36 s.", "Our DFT code, r²SCAN relaxation of a supercell's atoms, to compare its spins, 2 runs (72 atoms, 1 k-point): 2.1 min (5 steps) and 4.8 min (spin-polarised, 6 steps) on 4 vCPUs (Intel Xeon).", "Its runs, timed or not, include those on the perfect crystal, and any on an element, but not those behind its hull of competing phases."]}}